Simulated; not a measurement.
{"material": "amorphous Ga₀.₉Dy₀.₁O₁.₅ on SiGe₃", "family": "amorphous insulators on silicon, germanium and other cubic channels", "design": {"channel": "SiGe3", "host": "Ga", "guest": "Dy", "share": 0.1, "nitrogen": 0}, "what": "one cell of amorphous Ga₀.₉Dy₀.₁O₁.₅", "formula": "Dy5Ga43O72", "method": "Quenched from the melt with the learned potential PET-MAD, which also gave the vibrations, and relaxed with its cell in r²SCAN (our DFT code). The gap with vibrations is from one snapshot, so its difference from the gap at rest is noisy. A gap is at Γ. It passes over one filled level for every 20 anions, and up to as many empty ones that are spread over fewer than ten atoms. The optical permittivity is from r²SCAN in VASP.", "check_against_measurements": {"summary": "This method failed its check, against internal photoemission from one group on 12 channels and photoemission from seven groups on silicon. Between channels, a change in the insulator's conduction edge over the channel's valence edge was 0.68 eV off (root mean square), where 0.5 was allowed and predicting no change gives 0.70. A change of insulator was 0.69 eV off for electrons, against 0.64, and 0.87 for holes, against 0.92. Without silica, both were about twice as far off as predicting no change. Against internal photoemission, the conduction edges of insulators other than silica lay 0.5 eV too low on silicon, on average, and 0.5 eV too high on germanium. Barriers for holes were 0.7 eV too high on average, and Al₂O₃'s and HfO₂'s on silicon 0.9 to 2.3 eV too high. Nine of the alloy channels weren't compared, SiGe among them. The channel's gap, which the barrier for electrons subtracts, is unchecked, as are the density, the permittivity and the bonds.", "properties": {}}, "known_limit": "Where our DFT code holds a lanthanide's 4f shell in the core, it uses pslibrary's PAW files with an added f projector. That projector was set by agreement with VASP, so a repeat in VASP isn't wholly independent.", "caveats": ["The learned potential treated Dy as Y. DFT has Dy with its 4f shell in the core, so the edges leave out any 4f levels.", "By our own rule, a cell is partly crystallised if its cations' strongest Bragg peak is over half a perfect crystal's. Glassy ones have 0.15 to 0.4 of it, and some lie between.", "The hybrid's gaps of these glasses can miss those of real films by about 2 eV either way. Silica's is 9.9 eV against a measured 8.9 (Afanas'ev and Stesmans, 2000)."], "quench_ps": 13.8, "partly_crystallised": false, "density_g_cm3": 5.21, "optical_permittivity_zz": 3.328, "gap_ev": {"r2scan": 2.834, "hse06": 3.984, "dielectric_dependent_pbe0": 5.228, "dielectric_dependent_pbe0_with_vibrations": 5.147}, "cations": {"Dy": {"anions_around": 7.0, "median_bond_angstrom": 2.337}, "Ga": {"anions_around": 4.372, "median_bond_angstrom": 1.871}}, "largest_force_left_ev_angstrom": 0.031, "structure_from_learned_potential": {"lattice_angstrom": [[11.673, 0.0, 0.0], [0.0, 11.673, 0.0], [0.0, 0.0, 11.673]], "sites_fractional": [["Dy", 0.6645, 0.0451, 0.6571], ["O", 0.5417, 0.7137, 0.1486], ["Ga", 0.8736, 0.8199, 0.6369], ["O", 0.709, 0.4581, 0.5494], ["O", 0.1731, 0.7104, 0.7723], ["O", 0.7399, 0.5077, 0.7768], ["O", 0.1819, 0.0294, 0.7247], ["Ga", 0.7922, 0.5953, 0.2419], ["O", 0.2458, 0.5052, 0.4261], ["Dy", 0.0437, 0.5791, 0.7103], ["O", 0.9666, 0.4163, 0.7796], ["Ga", 0.3191, 0.6913, 0.8176], ["O", 0.3495, 0.6912, 0.9748], ["O", 0.0185, 0.3298, 0.0007], ["Ga", 0.0624, 0.8146, 0.8499], ["O", 0.4026, 0.5645, 0.7838], ["O", 0.0146, 0.8537, 0.697], ["O", 0.1129, 0.5891, 0.0773], ["O", 0.4158, 0.3465, 0.8071], ["O", 0.663, 0.5174, 0.23], ["O", 0.3708, 0.1223, 0.896], ["O", 0.881, 0.6669, 0.5722], ["O", 0.5548, 0.8816, 0.6002], ["O", 0.603, 0.2425, 0.4458], ["O", 0.5611, 0.5719, 0.9584], ["Ga", 0.5252, 0.5864, 0.2539], ["Ga", 0.7373, 0.601, 0.6461], ["O", 0.8227, 0.0736, 0.3382], ["Ga", 0.7134, 0.549, 0.9281], ["Ga", 0.9908, 0.6314, 0.4571], ["Ga", 0.1576, 0.4139, 0.5245], ["Ga", 0.9492, 0.4054, 0.3932], ["Ga", 0.9732, 0.1815, 0.0571], ["O", 0.9836, 0.7834, 0.1245], ["O", 0.7755, 0.6974, 0.9702], ["O", 0.8828, 0.5513, 0.1109], ["Ga", 0.4738, 0.0132, 0.9517], ["Ga", 0.8916, 0.4009, 0.0706], ["O", 0.4548, 0.4033, 0.5894], ["O", 0.1649, 0.2586, 0.5668], ["O", 0.1821, 0.9286, 0.1714], ["Ga", 0.7253, 0.303, 0.5179], ["Ga", 0.1151, 0.1943, 0.4302], ["O", 0.7565, 0.213, 0.642], ["Ga", 0.4555, 0.4632, 0.909], ["O", 0.0089, 0.4771, 0.5275], ["O", 0.7735, 0.9599, 0.8034], ["O", 0.1811, 0.2476, 0.7925], ["Ga", 0.153, 0.9416, 0.3279], ["O", 0.6296, 0.2334, 0.8552], ["Dy", 0.8002, 0.3114, 0.7982], ["O", 0.983, 0.6767, 0.8719], ["O", 0.5801, 0.7937, 0.8723], ["O", 0.9659, 0.0441, 0.1344], ["Dy", 0.2027, 0.8497, 0.6287], ["Ga", 0.5074, 0.7263, 0.9976], ["Ga", 0.9375, 0.6702, 0.0193], ["Ga", 0.1044, 0.6993, 0.1902], ["Ga", 0.39, 0.3731, 0.1083], ["Ga", 0.0932, 0.1522, 0.6691], ["O", 0.1122, 0.6824, 0.5558], ["O", 0.7734, 0.7501, 0.2598], ["Ga", 0.3498, 0.4182, 0.3454], ["Ga", 0.6219, 0.8044, 0.2512], ["Ga", 0.9109, 0.0171, 0.457], ["O", 0.7591, 0.3969, 0.9807], ["O", 0.8329, 0.3033, 0.4019], ["O", 0.1769, 0.8688, 0.9571], ["O", 0.3568, 0.8306, 0.7542], ["O", 0.6666, 0.9463, 0.2088], ["O", 0.4867, 0.4944, 0.3816], ["O", 0.2005, 0.0977, 0.3422], ["O", 0.5901, 0.6385, 0.5855], ["O", 0.0979, 0.6758, 0.3425], ["O", 0.116, 0.1095, 0.9843], ["O", 0.5422, 0.0084, 0.8078], ["O", 0.8157, 0.9444, 0.558], ["O", 0.3545, 0.2699, 0.4279], ["Ga", 0.4732, 0.2536, 0.5295], ["Ga", 0.3488, 0.4421, 0.6994], ["O", 0.9049, 0.282, 0.1757], ["Ga", 0.6396, 0.2455, 0.017], ["Ga", 0.0573, 0.3145, 0.8498], ["Ga", 0.5046, 0.867, 0.7487], ["O", 0.3147, 0.4543, 0.9935], ["O", 0.5168, 0.3494, 0.0255], ["Ga", 0.2304, 0.682, 0.4423], ["Ga", 0.285, 0.8395, 0.0746], ["O", 0.9008, 0.548, 0.3471], ["O", 0.3205, 0.3011, 0.2235], ["O", 0.9658, 0.1681, 0.7705], ["O", 0.2236, 0.8592, 0.4381], ["O", 0.5398, 0.7323, 0.3634], ["O", 0.3534, 0.7108, 0.5394], ["O", 0.0232, 0.1023, 0.5236], ["O", 0.4506, 0.064, 0.2766], ["O", 0.3845, 0.5147, 0.1961], ["Ga", 0.5025, 0.7554, 0.5153], ["Ga", 0.2728, 0.5844, 0.0795], ["O", 0.9955, 0.9209, 0.3597], ["O", 0.6732, 0.2114, 0.181], ["Ga", 0.5805, 0.0781, 0.1966], ["O", 0.5633, 0.1013, 0.041], ["Ga", 0.342, 0.1648, 0.3063], ["O", 0.4944, 0.1565, 0.6488], ["Ga", 0.799, 0.2147, 0.2741], ["Ga", 0.4806, 0.2027, 0.7996], ["Ga", 0.7396, 0.811, 0.861], ["Dy", 0.8635, 0.9164, 0.2213], ["O", 0.2008, 0.4712, 0.6693], ["O", 0.4294, 0.8888, 0.0331], ["O", 0.2655, 0.7196, 0.178], ["O", 0.9669, 0.9257, 0.9265], ["O", 0.7595, 0.7479, 0.7199], ["Ga", 0.8934, 0.0492, 0.8597], ["Ga", 0.0778, 0.9643, 0.0478], ["O", 0.8441, 0.1677, 0.9558], ["Ga", 0.5579, 0.4998, 0.5188], ["Ga", 0.2178, 0.1083, 0.8621], ["O", 0.0837, 0.332, 0.3652]]}, "structure_after_r2scan": {"lattice_angstrom": [[11.634, 0.017, 0.071], [0.017, 11.406, 0.057], [0.071, 0.057, 11.921]], "sites_fractional": [["Dy", 0.6655, 0.0512, 0.6538], ["O", 0.5454, 0.712, 0.1496], ["Ga", 0.8722, 0.8227, 0.6366], ["O", 0.7033, 0.46, 0.5514], ["O", 0.173, 0.7112, 0.7746], ["O", 0.7348, 0.5121, 0.7737], ["O", 0.1788, 0.0254, 0.7274], ["Ga", 0.7943, 0.5909, 0.2454], ["O", 0.2464, 0.5058, 0.4252], ["Dy", 0.04, 0.5876, 0.711], ["O", 0.9663, 0.4206, 0.7738], ["Ga", 0.3175, 0.692, 0.8255], ["O", 0.346, 0.6883, 0.9792], ["O", 0.017, 0.3325, 0.993], ["Ga", 0.0622, 0.8151, 0.8517], ["O", 0.4015, 0.5634, 0.7895], ["O", 0.0127, 0.8436, 0.6997], ["O", 0.1196, 0.5599, 0.0997], ["O", 0.4176, 0.3419, 0.8078], ["O", 0.6657, 0.5097, 0.237], ["O", 0.368, 0.119, 0.8994], ["O", 0.8787, 0.6674, 0.5719], ["O", 0.5513, 0.8882, 0.5998], ["O", 0.6035, 0.2348, 0.4514], ["O", 0.5597, 0.5716, 0.9591], ["Ga", 0.5289, 0.5839, 0.2577], ["Ga", 0.7325, 0.6043, 0.6431], ["O", 0.8274, 0.079, 0.3398], ["Ga", 0.7111, 0.5519, 0.923], ["Ga", 0.9903, 0.6314, 0.4583], ["Ga", 0.163, 0.4207, 0.5331], ["Ga", 0.9574, 0.4025, 0.3884], ["Ga", 0.9697, 0.1851, 0.0555], ["O", 0.987, 0.7842, 0.1255], ["O", 0.7677, 0.7063, 0.9646], ["O", 0.8797, 0.5603, 0.1104], ["Ga", 0.4747, 0.0104, 0.9523], ["Ga", 0.8955, 0.4098, 0.0643], ["O", 0.4467, 0.404, 0.5899], ["O", 0.1689, 0.2608, 0.5671], ["O", 0.1806, 0.9354, 0.1701], ["Ga", 0.7262, 0.3049, 0.512], ["Ga", 0.1226, 0.193, 0.4343], ["O", 0.7627, 0.2169, 0.6353], ["Ga", 0.4578, 0.4569, 0.9101], ["O", 0.011, 0.473, 0.5233], ["O", 0.7706, 0.9679, 0.7999], ["O", 0.1794, 0.2471, 0.7899], ["Ga", 0.1547, 0.9371, 0.3252], ["O", 0.6337, 0.2326, 0.8465], ["Dy", 0.7976, 0.3197, 0.7873], ["O", 0.9864, 0.6729, 0.8824], ["O", 0.5723, 0.7973, 0.8719], ["O", 0.9582, 0.0439, 0.13], ["Dy", 0.2046, 0.8473, 0.6286], ["Ga", 0.5045, 0.7264, 0.0017], ["Ga", 0.9206, 0.687, 0.0192], ["Ga", 0.0989, 0.6828, 0.1932], ["Ga", 0.406, 0.3666, 0.1114], ["Ga", 0.0939, 0.1533, 0.6707], ["O", 0.1123, 0.6824, 0.5553], ["O", 0.7735, 0.7481, 0.2618], ["Ga", 0.3507, 0.416, 0.3443], ["Ga", 0.6219, 0.8047, 0.2512], ["Ga", 0.9131, 0.0229, 0.458], ["O", 0.7661, 0.4034, 0.9726], ["O", 0.8295, 0.3113, 0.3944], ["O", 0.1739, 0.8676, 0.9599], ["O", 0.3533, 0.8322, 0.7551], ["O", 0.6731, 0.9481, 0.2121], ["O", 0.4866, 0.4928, 0.3849], ["O", 0.2061, 0.0926, 0.348], ["O", 0.5854, 0.6431, 0.5863], ["O", 0.0958, 0.6807, 0.345], ["O", 0.1087, 0.1084, 0.9801], ["O", 0.5398, 0.0136, 0.807], ["O", 0.8157, 0.9489, 0.5576], ["O", 0.3567, 0.2646, 0.4263], ["Ga", 0.4708, 0.2525, 0.5304], ["Ga", 0.3473, 0.441, 0.7061], ["O", 0.9042, 0.2888, 0.1698], ["Ga", 0.657, 0.2357, 0.0061], ["Ga", 0.0524, 0.3139, 0.8454], ["Ga", 0.5006, 0.8709, 0.7458], ["O", 0.3242, 0.4464, 0.0012], ["O", 0.5274, 0.3396, 0.0213], ["Ga", 0.2306, 0.6848, 0.4415], ["Ga", 0.2802, 0.839, 0.0773], ["O", 0.9058, 0.5487, 0.346], ["O", 0.3285, 0.2973, 0.224], ["O", 0.9631, 0.1718, 0.7731], ["O", 0.2259, 0.8582, 0.4368], ["O", 0.5389, 0.7353, 0.3647], ["O", 0.3523, 0.7123, 0.5405], ["O", 0.0266, 0.1023, 0.5288], ["O", 0.4531, 0.059, 0.265], ["O", 0.3925, 0.5111, 0.1985], ["Ga", 0.5001, 0.7617, 0.5139], ["Ga", 0.2763, 0.5753, 0.0878], ["O", 0.9972, 0.9226, 0.3632], ["O", 0.6775, 0.2118, 0.1748], ["Ga", 0.5847, 0.0784, 0.1888], ["O", 0.5778, 0.0898, 0.0336], ["Ga", 0.3458, 0.1591, 0.3063], ["O", 0.4921, 0.155, 0.6488], ["Ga", 0.7992, 0.2204, 0.2699], ["Ga", 0.4831, 0.1949, 0.799], ["Ga", 0.7307, 0.8186, 0.855], ["Dy", 0.8658, 0.9174, 0.2307], ["O", 0.2, 0.4769, 0.6739], ["O", 0.4272, 0.8868, 0.0365], ["O", 0.2599, 0.7171, 0.1785], ["O", 0.9608, 0.9239, 0.9265], ["O", 0.7549, 0.7523, 0.7183], ["Ga", 0.8885, 0.0529, 0.8628], ["Ga", 0.0716, 0.9609, 0.0493], ["O", 0.8344, 0.1722, 0.9584], ["Ga", 0.5515, 0.5028, 0.5213], ["Ga", 0.2157, 0.1056, 0.8627], ["O", 0.085, 0.3216, 0.3548]]}, "run_times": ["r²SCAN and HSE06 on the channel's crystal in our DFT code (8 atoms): 227 s on 16 vCPUs (AMD EPYC).", "melt, quench and vibrations of the glass with PET-MAD, 6 runs (120 atoms): 1,575 to 2,671 s each on 4 vCPUs (AMD EPYC, Intel Xeon).", "r²SCAN relaxation of the glass in our DFT code, 6 runs (120 atoms): 193 to 624 s each on 16 vCPUs (AMD EPYC, Intel Xeon).", "levels of the glass in our DFT code, once with HSE06 and twice with dielectric-dependent PBE0, 6 runs (120 atoms): 369 to 720 s each on 16 vCPUs (AMD EPYC).", "melt and quench of the insulator on the channel with PET-MAD, 10 runs (249 atoms): 960 to 1,653 s each on 16 vCPUs (AMD EPYC, Intel Xeon).", "r²SCAN relaxation of the stack in our DFT code, 10 runs (249 atoms): 240 to 558 s each on 16 vCPUs (AMD EPYC, Intel Xeon)."]}